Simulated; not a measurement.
{"step": "Ni(Me-amd)2* → Ni(Me-amd)* + Me-amd*", "covered_by": "Ni*, 12 in the cell, or 7.8 a nm²", "abbreviations": {"Me-amd": "N,N'-dimethylacetamidinate, C4H9N2"}, "face": "NiSi(111)", "about": "Part of a network of reactions for the thermal atomic layer deposition of NiSi on itself. The slab was cut from the crystal at rev-vdW-DF2's lattice (a = 5.156, b = 3.364, c = 5.600 Å), and is 8.2 Å thick, with its lowest 57% of atoms held and Ni and Si outermost. In rev-vdW-DF2 it had the lowest surface energy, by only 1 to 3%, of 39 endings of 9 low-index faces that aren't polar, each in its smallest cell, at chemical potentials midway between those of the film's equilibria with its two neighbouring solids. In rev-vdW-DF2's tests of this slab with Cl, CO and an adatom, a finer k-mesh than the energies' moved an energy of adsorption by up to 0.01 eV (0.8%), a wider cell (where the site was the same) by 0.009 eV (0.7%), and more held layers by 0.03 eV (2.3%), where the percentages are of those energies' mean size.", "method": "Plane-wave PAW DFT in our DFT code. rev-vdW-DF2 made the structures and vibrations, from starts that learned potentials proposed, and r²SCAN+rVV10, optB88-vdW and RPBE are single points on those structures. optB88-vdW is close kin to rev-vdW-DF2, so their agreement shows little. RPBE has no dispersion, so it binds large fragments too weakly, to the slab and to each other. A star marks what is adsorbed. Energies are electronic, with no zero-point energy unless they say so. PET-MAD ran with D3 dispersion. The slab is Ni56Si64, with its lowest 68 atoms held, in a cell of 1.54 nm² by 27.5 Å, with a dipole correction. Its k-mesh is 2×2 shifted for structures and 3×3 shifted for energies, which are extrapolated from a Gaussian smearing of 0.2 eV. Each energy had a search for lower electronic states. rev-vdW-DF2's also tested for a magnet, and the other methods have spin only where it found one. But r²SCAN+rVV10, which favours magnets, was tried with spin on this layer in any case. In a bond or a structure the slab's atoms are marked (s) and the layer's (l), and z is from the slab's highest atom under the layer alone. Atoms count as bonded within 1.22 times the sum of their covalent radii plus 0.1 Å, and hollows of different stacking aren't told apart. Wavenumbers are with the slab held still, so by the reduced mass the stretch of a bond to one of its atoms is too low, by up to about half where that atom is much the lighter. The layer is held still too, so the stretch of a heavy atom's bond to one of its light atoms can be several times too low. The layer serves as the surface. Its atoms stay near their places in the lowest arrangement found in which all touch the slab, and none of the slab's moves by over about 1.8 Å. Each energy is taken against that layer alone. Whatever the equation names is added to the whole layer. Whether such a layer would form, or last at a process's temperature, isn't tested here. Each reactant and product is at its lowest found, in a cell of its own with the whole layer.", "the_layer_alone_in_rev-vdW-DF2": {"copies_by_their_bonds": {"Ni to 4 Ni and 4 Si": 4, "Ni to 1 Ni and 4 Si": 4, "Ni to 2 Ni and 3 Si": 4}, "contacts_of_bonding_length_between_copies": {"Ni–Ni": 12}, "it_rebuilds_the_face": "It moves atoms of the slab by up to about 1.1 Å."}, "search": "The learned potential PET-MAD began 32 scans, and refined the lowest. DFT tried 3 of its lowest paths, and a lower one may exist. Moves between sites are taken to be faster than the step.", "known_errors": ["Against 15 barriers of small molecules on Ru, Rh, Ir and NiAl, derived from measurements (three are those of functionals that match molecular beams, one of them RPBE), the mean absolute error was 0.41 eV (46% of the mean size) in rev-vdW-DF2, 0.50 (55%) in r²SCAN+rVV10, 0.35 (39%) in optB88-vdW and 0.16 (18%) in RPBE. On average rev-vdW-DF2 put the 7 from the gas 0.56 eV (77%) too low, the 5 splittings on the surface 0.29 eV (31%) too low and the 3 recombinations 0.28 eV (22%) too high. In rev-vdW-DF2, 29 differences between them of over 0.2 eV (0.87 on average) were 58% off, and 86% had the right sign. So rev-vdW-DF2 missed our pass mark (0.2 eV and 25%, with differences under 50% off and 85% right in sign). RPBE met it. Trends between faces are barely tested. No measured case had a halogen, a precursor or a large ligand, or was on Mo or a silicide.", "In all 26 whole reactions that were checked against tabulated enthalpies (of metal halides, carbonyls and RuO₄), all four methods put the way from the gaseous precursor to the film too far uphill, by a mean 1.6 to 1.9 eV a molecule (47% to 57% of the mean size). Their spread doesn't show this error, and how it's shared among the steps is unknown.", "That check is of clean faces. Among spectators only two values were checked, water's binding among O on Ru and CO's barrier to burning among O on Rh (with 0.44 of a layer, against the measured 0.5), and the mean absolute error was 0.18 eV (20% of the mean size) in rev-vdW-DF2, 0.33 (37%) in r²SCAN+rVV10, 0.18 (21%) in optB88-vdW and 0.27 (30%) in RPBE. These are too few for a pass.", "A lower arrangement may exist. A fragment that is no step's reactant has seldom had such a start.", "Of 161 random states and tops on covered faces, a search twice as long from another seed found one lower by over 0.1 eV for 29 (18%), by 1.12 eV at most, and only a higher one for 25. It found one for 1 of the 2 that had none.", "In 14 random cases with no spin in the narrower cells, VASP's r²SCAN+rVV10 gave the saddles' heights over their two ends within 0.008 eV of this program's on average (1.0% of their mean size), and 0.04 eV at worst."], "outcome": "The top is a saddle that was converged on DFT's forces, with a negative curvature along its mode. DFT relaxations from its two sides gave the structures before and after it. Those could stop at 0.05 eV/Å, so either may be a shelf and no true minimum.", "top_above_the_reactants_eV": {"covered": {"rev-vdW-DF2": 0.47, "r²SCAN+rVV10": 0.41, "optB88-vdW": 0.58, "RPBE": 0.77, "range": "0.36 eV, 65% of their mean size (0.17 eV without RPBE)"}, "clean": {"rev-vdW-DF2": 0.2, "r²SCAN+rVV10": 0.25, "optB88-vdW": 0.21, "RPBE": 0.15}}, "top_above_the_free_molecule_eV": {"covered": {"rev-vdW-DF2": -4.28, "r²SCAN+rVV10": -4.51, "optB88-vdW": -4.37, "RPBE": -1.57, "range": "2.94 eV, 80% of their mean size (0.23 eV without RPBE)", "signs": "agree"}, "clean": {"rev-vdW-DF2": -4.67, "r²SCAN+rVV10": -5.09, "optB88-vdW": -4.75, "RPBE": -2.2}}, "rise_of_the_top_from_the_clean_face_eV": {"rev-vdW-DF2": 0.39, "r²SCAN+rVV10": 0.58, "optB88-vdW": 0.38, "RPBE": 0.63, "range": "0.25 eV, 51% of their mean size (0.20 eV without RPBE)", "signs": "agree"}, "rates": {"about": "By transition-state theory, at kT/h over the highest in free energy of the top and the two sides, with no tunnelling, diffusion or count of equivalent paths. Where two fragments meet, a constant is per site, and is to be multiplied by both coverages. The adsorbate's atoms vibrate harmonically on a rigid slab, with imaginary modes and those under 50 cm⁻¹ raised to that, which understates the entropy of what is loosely bound. They leave out the layer's own vibrations and the entropy of its arrangements. The products apart have no energy here, so no rise to them is counted.", "°C": [200, 300, 400], "forward": {"rev-vdW-DF2_zero_point_change_to_the_top_eV": -0.01, "rev-vdW-DF2_prefactor_over_the_top_at_300_°C_per_s": "5.4e+11", "log10_rate_constant_per_s": {"rev-vdW-DF2": [6.8, 7.7, 8.3], "r²SCAN+rVV10": [7.5, 8.3, 8.8], "optB88-vdW": [5.7, 6.7, 7.5], "RPBE": [3.6, 5.0, 6.0], "range": [3.9, 3.3, 2.8], "range_without_RPBE": [1.8, 1.6, 1.3]}}, "from_the_gas": {"about": "Of an ideal gas that is trapped at every collision, and then either leaves or takes this step, on 15 sites a nm².", "collisions_per_site_and_s_at_10_Pa": [5300.0, 4800.0, 4500.0], "log10_chance_per_collision": {"rev-vdW-DF2": [0.0, 0.0, 0.0], "r²SCAN+rVV10": [0.0, 0.0, 0.0], "optB88-vdW": [0.0, 0.0, 0.0], "RPBE": [0.0, 0.0, 0.0], "range": [0.0, 0.0, 0.0], "range_without_RPBE": [0.0, 0.0, 0.0]}}}, "in_rev-vdW-DF2": {"apart": {"Ni(Me-amd)2*": "Ni to 1 Ni and 2 Si; N to 1 Ni (×2); N to 1 Si"}, "along_the_path": {"before": {"eV_against_the_top_on_the_structures_mesh": -0.43, "parting_Ni1–N21_Å": 2.0, "bonded": "Ni to 2 Ni and 2 Si; N to 1 Ni (×2); N to 1 Si"}, "top": {"eV_against_the_top_on_the_structures_mesh": 0.0, "parting_Ni1–N21_Å": 2.18, "bonded": "Ni to 3 Ni and 2 Si; N to 1 Ni (×2); N to 1 Si (×2)"}, "after": {"eV_against_the_top_on_the_structures_mesh": -0.09, "parting_Ni1–N21_Å": 2.97, "bonded": "Ni to 4 Ni and 2 Si; N to 1 Ni (×2); N to 1 Si (×2)"}}, "at_the_top": {"bonds_to_the_slab_Å": {"Ni1–Si(s)": [2.28, 2.42], "Ni1–Ni(s)": [2.39, 2.76], "Ni1–Ni(l)": [2.66], "N6–Ni(l)": [1.98], "N12–Ni(l)": [1.92], "N21–Si(s)": [2.26], "N27–Si(s)": [1.87]}, "own_bonds_Å": {"Ni1–N6": 2.04, "C2–N6": 1.48, "N6–C7": 1.39, "C7–C8": 1.51, "C7–N12": 1.31, "N12–C13": 1.46, "Ni1–N21": 2.18, "C17–N21": 1.47, "N21–C22": 1.35, "C22–C23": 1.5, "C22–N27": 1.34, "N27–C28": 1.47}, "bader_charge_e": -1.01, "bader_charges_e": {"Ni1": 0.2, "C2": 0.32, "N6": -1.05, "C7": 0.96, "C8": 0.02, "N12": -1.11, "C13": 0.32, "C17": 0.31, "N21": -1.16, "C22": 0.97, "C23": 0.01, "N27": -1.4, "C28": 0.32}, "work_function_eV": {"the_layer_alone": 4.9, "with_it": 3.42}, "wavenumbers_cm-1": "31 61 71 85 89 95 107 113 132 144 164 174 192 193 202 210 233 240 249 253 263 274 290 312 347 353 373 405 435 520 531 534 547 585 626 802 803 934 959 989 994 1010 1020 1070 1072 1085 1087 1091 1102 1105 1125 1136 1153 1280 1332 1343 1350 1371 1378 1390 1393 1398 1407 1412 1414 1423 1430 1439 1440 1444 1448 1450 1460 1482 1513 2767 2889 2896 2900 2920 2935 2936 2950 2956 2985 2992 2997 3003 3018 3021 3026 3042 3068", "structure_Å": "Ni1 0.00 0.00 0.82; C2 0.73 -1.85 3.12; H3 1.54 -2.37 3.66; H4 0.12 -1.30 3.86; H5 0.09 -2.61 2.65; N6 1.29 -0.99 2.06; C7 2.08 0.06 2.54; C8 1.63 0.78 3.79; H9 0.58 0.59 4.01; H10 1.76 1.86 3.66; H11 2.23 0.48 4.67; N12 3.18 0.43 1.92; C13 3.93 1.57 2.45; H14 4.12 1.48 3.53; H15 4.89 1.63 1.92; H16 3.39 2.52 2.27; C17 -2.43 -1.25 2.45; H18 -2.16 -2.07 1.75; H19 -3.53 -1.23 2.52; H20 -2.00 -1.52 3.43; N21 -1.89 0.00 1.92; C22 -2.02 1.10 2.70; C23 -2.80 1.08 3.97; H24 -2.58 1.94 4.61; H25 -3.88 1.11 3.71; H26 -2.63 0.16 4.54; N27 -1.57 2.26 2.19; C28 -1.79 3.54 2.87; H29 -1.43 4.34 2.21; H30 -2.86 3.71 3.07; H31 -1.22 3.59 3.81; Ni(s) -1.08 0.66 -1.20; Si(s) 1.39 -0.27 -0.97; Si(s) -0.78 2.27 0.49; Ni(s) 1.21 1.91 -0.76; Ni(l) 1.69 -2.01 0.42; Ni(l) 3.68 -0.19 0.18; Si(s) -3.03 0.53 0.04"}}, "doubts": ["Some of these results are doubtful; see the notes after them."], "notes_on_the_results": {"doubts": ["Ni(Me-amd)2* moves an atom of the slab or the layer by 1.18 Å, so it doesn't simply lie on the face as that was cut.", "On a rigid slab the saddle has no imaginary mode, so its lowest one is left out of the rates."]}, "run_times": ["a search for a fragment's layers with the learned potential PET-MAD (157 atoms): 8,563 s on 16 vCPUs (AMD EPYC).", "anneals by molecular dynamics, and relaxations with a learned potential, and not DFT (132 atoms): 110 s on one shared H100.", "relaxations with a learned potential, and not DFT (132 atoms): 2 s on one shared H100.", "rev-vdW-DF2 relaxation of a slab in our DFT code, 5 runs (132 atoms): 207 to 671 s each on 16 vCPUs (AMD EPYC, Intel Xeon).", "rev-vdW-DF2 single point on a slab in our DFT code, with a search for lower electronic states, 4 runs (132 to 163 atoms): 91 to 1,531 s each on 16 vCPUs (AMD EPYC, Intel Xeon).", "a search for a fragment's poses with the learned potential PET-MAD (163 atoms): 2,330 s on 16 vCPUs (AMD EPYC).", "a search for a step's saddles with the learned potential PET-MAD (163 atoms): 2,970 s on 16 vCPUs (AMD EPYC).", "rev-vdW-DF2 search for a saddle and its ends in our DFT code, with the learned potential PET-MAD choosing the steps (163 atoms): 4,375 s on 16 vCPUs (Intel Xeon).", "r²SCAN+rVV10 single point on a slab in our DFT code, with a search for lower electronic states, 2 runs (132 to 163 atoms): 255 to 689 s each on 16 vCPUs (AMD EPYC, Intel Xeon).", "optB88-vdW single point on a slab in our DFT code, with a search for lower electronic states, 2 runs (132 to 163 atoms): 167 to 203 s each on 16 vCPUs (Intel Xeon).", "RPBE single point on a slab in our DFT code, with a search for lower electronic states, 2 runs (132 to 163 atoms): 84 to 114 s each on 16 vCPUs (AMD EPYC).", "r²SCAN+rVV10 single point on a slab in our DFT code, with a search for lower electronic states, 2 runs (132 to 163 atoms): 396 to 481 s each on 32 vCPUs (AMD EPYC).", "rev-vdW-DF2 force constants of an adsorbate by finite differences in our DFT code, 6 runs (163 atoms): 1,457 to 3,258 s each on 16 vCPUs (Intel Xeon)."]}